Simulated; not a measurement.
{"formula": "MgVSn4", "space_group": "I4/mcm", "property": "orbital make-up of the electronic states", "method": {"name": "r²SCAN, with Löwdin's projections of the states", "program": "our DFT code", "known_error": "In our tests on 61 crystals, our DFT code and VASP agreed within 0.05 eV on a centre and 1 point on a share nine times in ten, but another choice of orbitals often changes a share by 10 to 60% of itself, and typically moves a centre by 0.1 eV, or by 0.3 for an early metal's d and 0.7 for a metal's p."}, "notes": ["Our DFT code projects the states on free atoms' orbitals, made orthogonal by Löwdin's method, and our own script averages over energy, so counts and shares are approximate.", "A shell's centre is the mean energy of the middle 80% of its filled states, over all its element's atoms, and its marks are the means around their 10% and 90% points. Its count includes its share of the bonds, so a formally empty shell has one too.", "Energies are from the Fermi level, and states are counted down to −17 eV. A shell may have gaps between its marks, so its centre is a mean and needn't be a level. Weight in a distant band can pull a mark far out, and the centre too.", "Densities of states are of both spins, and are converged to about 5%, except beside narrow peaks and in dips. Those at the Fermi level are averaged over about 0.1 eV, so beside a steep edge they take in its tail.", "The rest of the states lies in shells that aren't named, such as most elements' outer s, or in no orbital, as between the atoms. Most metals' empty p shells aren't projected on, so their neighbours' counts and shares take in part of that weight.", "These states are calculated without spin–orbit coupling, which would split Sn 5p.", "The remaining notes are on the crystal's structure and ground state.", "r²SCAN puts grey tin, the reference for Sn, about 0.1 eV per atom too far below white tin, the metal (against the real difference in Mehl et al., arXiv:2010.07168). So a metal's formation energy can be about 0.1 eV too high for each Sn atom, as our fit to measured intermetallics also finds, with a wide scatter. That changes its energy above the hull only where elemental Sn is a competing phase.", "r²SCAN can give a metal moments that are too large, or that the real one lacks, and can choose the wrong order."], "structure": {"cell": {"a": 6.901, "c": 11.62}, "sites": [["Mg", "4c", 0, 0, 0], ["V", "4a", 0, 0, 0.25], ["Sn", "16l", 0.156, 0.656, 0.1379]], "relaxed_in": "r²SCAN", "starting_structure": "a calculated one from the Alexandria database"}, "values": {"filled_shells": {"V 3d": {"electrons_per_atom": 4.0, "centre_eV": -1.33, "lower_mark_eV": -3.6, "upper_mark_eV": -0.4}, "Sn 5s": {"electrons_per_atom": 1.6, "centre_eV": -6.96, "lower_mark_eV": -9.9, "upper_mark_eV": -2.6}, "Sn 5p": {"electrons_per_atom": 2.8, "centre_eV": -2.87, "lower_mark_eV": -7.6, "upper_mark_eV": -0.6}}, "states_at_the_fermi_level_per_eV_per_atom": 0.39, "mean_states_per_eV_per_atom_in_ranges_from_the_fermi_level": {"−1.5 to 0 eV": 0.71, "−0.3 to 0 eV": 0.47, "0 to 0.3 eV": 0.35, "0 to 1.5 eV": 0.5}, "shares_at_the_fermi_level_percent": {"Sn 5p": 62, "V 3d": 25, "Sn 5s": 6, "the rest": 7}, "states_at_the_fermi_level_per_eV_per_atom_of_its_element": {"V 3d": 0.6, "Sn 5s": 0.037, "Sn 5p": 0.36}}, "ground_state": {"method": "r²SCAN", "program": "our DFT code", "energy_above_hull_meV_per_atom": 85, "magnetic_order": "ferromagnetic"}, "notes_on_the_results": {"notes": ["Within 1.5 eV of the Fermi level the density of states, per eV and atom and averaged over about 0.1 eV, is highest (0.84) at −0.50 eV. Within 1.5 eV of the Fermi level it is lowest (0.30) at +0.55 eV."]}, "run_times": {"this_property": ["Our DFT code, r²SCAN single point with density of states (12 atoms, 6×6×6 k-mesh, 12×12×12 k-mesh for the density of states, spin-polarised): 41 s on 16 vCPUs (AMD EPYC)."]}}